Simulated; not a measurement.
{"material": "amorphous SiO₂/largely crystalline HfO₂ with an oxide layer of 75% Ba and 25% Ag", "family": "dipole layers between amorphous silica and largely crystalline hafnia", "design": {"dopant": "Ba", "codopant": "Ag", "share": 25}, "added_cations_1e14_per_cm2": {"Ag": 1.81, "Ba": 5.44}, "method": "Learned potentials made this structure. NEP89 quenched the two films, and PET-MAD relaxed them, and then, with every mass set to 25 u, melted the middle of the stack at 5000 K, held it at 3200 K for 4.5 ps, cooled it to 1400 K in 9 ps and then to 100 K, and relaxed it. r²SCAN at 500 eV (PAW, Γ point, dipole correction) then relaxed it for up to 12 steps, towards 0.12 eV/Å. Atoms tagged 0 stayed where the potentials put them, and those tagged 2 moved as one body. The undoped stacks' and crystalline oxides' values were calculated beforehand in the DFT code, with the same PAW files. A threshold shift is the vacuum step of a blank, which is the same stack with a layer of HfO₂, less this stack's.", "check_against_measurements": "This method missed its check: for six elements, differences between mean shifts were 0.32 V off, where 0.25 was allowed and predicting no change gives 0.44. That supports a large change's direction, and not its size. The other quantities are unchecked. No measured shift was compared for Ag. No measured shift was compared for Ba.", "limits": "There is no silicon channel, gate metal or fixed charge, and the layer was put at the interface by hand. The potentials have no explicit long-range electrostatics. PET-MAD's energies favour large dipoles more than r²SCAN's do, so it probably exaggerates differences between layers. The slab's free faces can set its gap. The melt's height is fixed by an assumed volume for each oxide, which the added thickness mostly repeats.", "note": "This is one small glass. Its step scatters from glass to glass by 0.6 to 1.2 V, depending on the layer, so only the mean of many is a prediction. A state's shares are as the DFT code divides it among the atoms, and another division would give other shares.", "zero_of_the_shifts": "The blank only adds HfO₂ to HfO₂, which should shift nothing, yet its vacuum step lies 0.26 ± 0.05 V from that of the stack with no layer, for an unknown cause. So the zero of these shifts is unsure by about that much, and those from the blank were mostly more negative than the measured ones.", "threshold_shift_of_all_cells_V": {"mean": -1.365, "standard_error": 0.095, "cells": 126, "mean_from_the_stack_with_no_layer": -1.102}, "r2SCAN": {"vacuum_step_hafnia_less_silica_eV": 0.319, "slab_gap_eV": 3.029, "highest_filled_state_shares": {"O": 0.42, "Si": 0.01, "Hf": 0.01, "Ag": 0.55, "Ba": 0.02}, "lowest_empty_state_shares": {"O": 0.61, "Si": 0.14, "Hf": 0.04, "Ag": 0.11, "Ba": 0.1}, "threshold_shift_V": -1.287, "largest_force_left_eV_per_angstrom": 0.064, "dopants": {"Ag": {"effective_coordination_number": 2.23, "oxygen_bond_angstrom": 2.153, "share_of_its_oxygens_on_Si": 0.25, "share_of_its_oxygens_on_Hf": 0.5}, "Ba": {"effective_coordination_number": 4.82, "oxygen_bond_angstrom": 2.642, "share_of_its_oxygens_on_Si": 0.29, "share_of_its_oxygens_on_Hf": 0.67}}, "Si_O_Si_bridges": 46, "oxygens_on_one_Si": 4, "O_O_bonds": 0}, "structure_from_the_learned_potentials": {"cell_angstrom": [10.5, 10.5, 30.0], "elements": "O O O Si O O Si O O Si Si Si O O Si Si O Si O Si O Si Si Si O O Si O Si O O O Si Si O O Si O O Si O O Si O O O O O O O O O O Si O Si Si O O Si O O O O O O O O Si O O O O Hf Hf O O O O O O O O Hf Hf O O Hf O O O Hf O O O O Hf Hf O O O O Hf O Hf O O O Hf O Hf Hf O O O O O Hf Hf Hf O O O Hf Hf O O Hf O Hf O O O Hf O Hf O O O O Hf O Hf O Ag Ba O Ba O O Ba O Ba Ag O Ba Ba O O", "tags": "011011110011110001000010000011011101011110111101000011001110011110001010212112212221211212111111112222111222212212111221122122111222221121122211111111111111111", "positions_angstrom": [[9.99, 1.163, 5.597], [7.007, 1.576, 10.75], [3.512, 7.133, 13.734], [6.334, 0.602, 7.387], [10.091, 8.329, 9.575], [7.669, 5.465, 12.874], [8.417, 4.112, 13.278], [0.425, 9.464, 11.61], [8.33, 4.993, 8.089], [7.31, 4.896, 9.354], [0.144, 1.604, 9.412], [4.249, 8.504, 10.078], [8.186, 9.668, 11.064], [0.313, 2.755, 10.534], [10.016, 8.405, 7.978], [2.273, 7.023, 7.207], [2.165, 5.665, 6.309], [7.432, 6.68, 11.868], [5.89, 4.426, 8.673], [10.462, 2.546, 6.386], [2.137, 4.033, 8.378], [7.879, 7.685, 6.164], [3.886, 4.118, 11.902], [8.198, 4.75, 6.473], [9.816, 9.944, 7.477], [5.176, 10.099, 6.835], [4.969, 8.501, 7.057], [7.59, 0.715, 6.368], [6.201, 2.304, 11.914], [7.039, 6.175, 10.341], [8.616, 7.689, 7.601], [5.094, 3.236, 11.223], [9.977, 4.133, 10.749], [9.534, 8.726, 11.037], [2.608, 6.528, 8.732], [8.408, 4.035, 10.282], [9.007, 10.452, 6.152], [8.906, 4.083, 14.763], [3.002, 4.791, 10.716], [7.807, 0.401, 10.068], [2.769, 0.134, 11.972], [3.49, 7.952, 6.612], [4.61, 6.879, 12.617], [8.902, 7.443, 11.806], [9.264, 0.898, 9.708], [5.343, 1.175, 12.697], [8.546, 9.016, 5.4], [9.846, 4.11, 12.384], [6.987, 0.029, 8.752], [0.841, 7.789, 7.256], [8.214, 6.169, 5.63], [1.482, 3.083, 6.025], [4.181, 7.261, 11.078], [4.41, 10.365, 12.343], [6.249, 7.796, 6.319], [5.566, 3.624, 7.274], [2.043, 5.186, 9.516], [6.203, 7.479, 12.59], [1.36, 0.602, 9.717], [2.477, 4.132, 6.793], [10.492, 2.224, 7.969], [7.346, 2.905, 12.905], [4.955, 9.738, 10.918], [2.673, 8.96, 9.913], [4.788, 5.258, 12.615], [5.664, 2.043, 7.587], [4.088, 3.887, 6.646], [4.992, 8.235, 8.646], [1.799, 9.978, 10.794], [6.736, 4.058, 6.226], [0.472, 5.265, 10.092], [9.41, 3.754, 6.043], [3.528, 0.41, 22.586], [8.661, 0.441, 20.494], [2.116, 5.667, 23.071], [5.572, 10.396, 17.138], [2.637, 4.406, 18.526], [8.736, 2.168, 24.551], [8.738, 9.164, 24.552], [3.038, 7.342, 19.02], [1.001, 0.417, 22.786], [6.252, 3.918, 22.786], [0.679, 9.168, 24.598], [9.129, 3.639, 20.334], [10.032, 0.416, 24.178], [7.783, 3.217, 18.769], [7.543, 0.231, 18.779], [2.117, 9.167, 23.072], [8.125, 8.175, 17.695], [8.737, 5.668, 24.553], [5.719, 4.477, 17.996], [2.901, 4.087, 20.44], [2.47, 2.17, 20.968], [9.296, 9.041, 15.068], [10.162, 4.835, 19.038], [4.593, 5.172, 20.301], [6.305, 8.87, 18.332], [6.532, 1.57, 17.829], [8.78, 7.411, 22.594], [3.487, 9.164, 24.544], [8.78, 0.412, 22.595], [0.678, 2.168, 24.599], [4.155, 7.763, 20.581], [4.959, 9.535, 19.95], [4.45, 6.047, 18.02], [6.253, 0.419, 22.786], [3.527, 3.914, 22.588], [0.999, 3.917, 22.783], [4.78, 7.417, 24.173], [1.912, 5.626, 20.993], [7.368, 9.168, 23.079], [2.115, 2.168, 23.071], [0.449, 7.534, 18.828], [5.926, 2.167, 24.599], [7.579, 9.291, 21.013], [10.192, 9.811, 19.9], [7.53, 5.142, 20.795], [4.78, 0.416, 24.172], [10.032, 3.916, 24.177], [1.378, 9.294, 19.141], [1.117, 2.669, 15.598], [1.002, 7.416, 22.785], [6.253, 7.418, 22.788], [6.169, 3.892, 19.972], [4.78, 3.916, 24.172], [5.927, 5.666, 24.6], [5.75, 7.211, 19.445], [9.905, 8.297, 16.694], [5.03, 2.131, 19.588], [7.367, 2.168, 23.078], [3.485, 2.165, 24.542], [3.487, 5.668, 24.543], [0.68, 5.666, 24.598], [10.032, 7.416, 24.177], [2.855, 6.172, 16.725], [1.24, 5.881, 18.144], [3.529, 7.412, 22.586], [7.44, 2.275, 21.004], [2.548, 9.219, 20.9], [8.777, 3.915, 22.595], [7.367, 5.668, 23.08], [5.926, 9.169, 24.599], [3.759, 0.674, 20.371], [0.059, 6.361, 16.492], [9.63, 2.127, 16.106], [1.804, 5.131, 14.641], [2.637, 0.404, 18.784], [3.378, 8.728, 15.769], [2.896, 3.378, 12.909], [4.56, 9.584, 13.696], [8.88, 7.286, 20.15], [1.024, 9.397, 17.102], [8.116, 5.054, 16.885], [1.871, 1.667, 17.239], [5.365, 7.559, 16.997], [7.072, 10.126, 14.68], [1.012, 1.746, 13.34], [7.525, 1.768, 16.211], [10.036, 1.979, 20.379]]}, "structure_after_r2SCAN": {"cell_angstrom": [10.5, 10.5, 30.0], "elements": "O O O Si O O Si O O Si Si Si O O Si Si O Si O Si O Si Si Si O O Si O Si O O O Si Si O O Si O O Si O O Si O O O O O O O O O O Si O Si Si O O Si O O O O O O O O Si O O O O Hf Hf O O O O O O O O Hf Hf O O Hf O O O Hf O O O O Hf Hf O O O O Hf O Hf O O O Hf O Hf Hf O O O O O Hf Hf Hf O O O Hf Hf O O Hf O Hf O O O Hf O Hf O O O O Hf O Hf O Ag Ba O Ba O O Ba O Ba Ag O Ba Ba O O", "tags": "011011110011110001000010000011011101011110111101000011001110011110001010212112212221211212111111112222111222212212111221122122111222221121122211111111111111111", "positions_angstrom": [[9.99, 1.163, 5.597], [6.995, 1.556, 10.761], [3.485, 7.192, 13.689], [6.334, 0.602, 7.387], [10.098, 8.311, 9.568], [7.665, 5.438, 12.841], [8.427, 4.104, 13.287], [0.434, 9.439, 11.599], [8.33, 4.993, 8.089], [7.31, 4.896, 9.354], [0.142, 1.607, 9.42], [4.26, 8.517, 10.086], [8.203, 9.651, 11.039], [0.323, 2.769, 10.52], [10.016, 8.405, 7.978], [2.273, 7.023, 7.207], [2.165, 5.665, 6.309], [7.434, 6.672, 11.865], [5.89, 4.426, 8.673], [10.462, 2.546, 6.386], [2.137, 4.033, 8.378], [7.879, 7.685, 6.164], [3.91, 4.135, 11.905], [8.198, 4.75, 6.473], [9.816, 9.944, 7.477], [5.176, 10.099, 6.835], [4.969, 8.501, 7.057], [7.59, 0.715, 6.368], [6.211, 2.31, 11.928], [7.05, 6.181, 10.326], [8.616, 7.689, 7.601], [5.149, 3.289, 11.23], [9.979, 4.138, 10.751], [9.545, 8.705, 11.035], [2.608, 6.528, 8.732], [8.415, 4.031, 10.267], [9.007, 10.452, 6.152], [8.917, 4.079, 14.764], [3.036, 4.796, 10.7], [7.805, 0.396, 10.074], [2.773, 0.136, 11.971], [3.49, 7.952, 6.612], [4.614, 6.905, 12.617], [8.915, 7.42, 11.794], [9.253, 0.921, 9.707], [5.313, 1.209, 12.691], [8.546, 9.016, 5.4], [9.849, 4.108, 12.377], [6.987, 0.029, 8.752], [0.841, 7.789, 7.256], [8.214, 6.169, 5.63], [1.482, 3.083, 6.025], [4.214, 7.258, 11.058], [4.413, 10.38, 12.351], [6.249, 7.796, 6.319], [5.566, 3.624, 7.274], [2.054, 5.184, 9.523], [6.216, 7.48, 12.588], [1.349, 0.592, 9.716], [2.477, 4.132, 6.793], [10.492, 2.224, 7.969], [7.376, 2.884, 12.905], [4.961, 9.753, 10.918], [2.684, 8.968, 9.914], [4.779, 5.285, 12.64], [5.664, 2.043, 7.587], [4.088, 3.887, 6.646], [4.992, 8.235, 8.646], [1.806, 9.979, 10.803], [6.736, 4.058, 6.226], [0.485, 5.272, 10.098], [9.41, 3.754, 6.043], [3.56, 0.357, 22.554], [8.72, 0.372, 20.465], [2.148, 5.614, 23.039], [5.613, 10.333, 17.132], [2.693, 4.393, 18.499], [8.769, 2.115, 24.519], [8.771, 9.111, 24.52], [3.068, 7.317, 18.998], [1.033, 0.364, 22.754], [6.284, 3.865, 22.754], [0.711, 9.115, 24.566], [9.145, 3.578, 20.303], [10.065, 0.363, 24.146], [7.793, 3.17, 18.736], [7.612, 0.174, 18.741], [2.149, 9.114, 23.039], [8.173, 8.108, 17.68], [8.77, 5.615, 24.521], [5.732, 4.452, 17.988], [2.925, 4.043, 20.414], [2.509, 2.119, 20.925], [9.281, 8.943, 15.026], [10.172, 4.77, 18.975], [4.615, 5.125, 20.292], [6.359, 8.819, 18.349], [6.557, 1.511, 17.836], [8.812, 7.358, 22.562], [3.519, 9.111, 24.512], [8.813, 0.359, 22.563], [0.71, 2.115, 24.567], [4.186, 7.724, 20.561], [4.993, 9.492, 19.929], [4.459, 6.011, 18.0], [6.285, 0.366, 22.754], [3.559, 3.861, 22.556], [1.031, 3.864, 22.751], [4.812, 7.364, 24.141], [1.922, 5.572, 20.956], [7.4, 9.115, 23.047], [2.147, 2.115, 23.039], [0.469, 7.469, 18.74], [5.958, 2.114, 24.567], [7.617, 9.224, 20.96], [10.251, 9.736, 19.882], [7.562, 5.084, 20.751], [4.812, 0.363, 24.139], [10.065, 3.863, 24.145], [1.424, 9.21, 19.096], [1.126, 2.712, 15.595], [1.034, 7.363, 22.753], [6.286, 7.365, 22.756], [6.185, 3.843, 19.949], [4.812, 3.863, 24.14], [5.959, 5.613, 24.568], [5.777, 7.16, 19.426], [9.933, 8.228, 16.656], [5.069, 2.06, 19.542], [7.399, 2.115, 23.046], [3.517, 2.112, 24.51], [3.519, 5.615, 24.511], [0.712, 5.613, 24.566], [10.064, 7.363, 24.145], [2.871, 6.155, 16.675], [1.24, 5.798, 18.086], [3.561, 7.359, 22.554], [7.479, 2.216, 20.966], [2.581, 9.179, 20.864], [8.81, 3.862, 22.563], [7.4, 5.614, 23.048], [5.959, 9.116, 24.567], [3.77, 0.621, 20.331], [0.072, 6.3, 16.424], [9.642, 2.096, 16.147], [1.786, 5.227, 14.589], [2.676, 0.324, 18.719], [3.441, 8.746, 15.84], [2.911, 3.383, 12.884], [4.582, 9.591, 13.691], [8.942, 7.222, 20.134], [1.044, 9.347, 17.051], [8.101, 5.036, 16.905], [1.888, 1.654, 17.223], [5.406, 7.515, 16.985], [7.063, 10.092, 14.762], [1.038, 1.784, 13.399], [7.523, 1.738, 16.196], [10.067, 1.931, 20.343]]}, "run_times": ["melt and quench of 2 cells with the learned potential PET-MAD, 64 runs (159 atoms): 2,078 to 5,082 s each on 4 vCPUs (AMD EPYC, Intel Xeon).", "r²SCAN relaxation, 126 runs (159 atoms): 127 to 819 s each on 16 vCPUs (AMD EPYC, Intel Xeon).", "HSE06 single point, 4 runs (159 atoms): 568 to 1,014 s each on 16 vCPUs (AMD EPYC, Intel Xeon)."]}